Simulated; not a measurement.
{"formula": "BaPt2Sn", "space_group": "Pnma", "property": "Bader charges", "method": {"name": "r²SCAN, with Bader's analysis of the density", "program": "our DFT code", "known_error": "In our tests on over 100 crystals, our DFT code's and VASP's mean charges of an element differed by 0.01 e in the median, and by about 0.3 e at most, in perchlorates, where our DFT code's match a calculation with all the electrons."}, "notes": ["A Bader charge is not an oxidation state: in a salt it's usually smaller, and in an alloy it also counts how the atoms share the space.", "Our own script averages the atoms' charges, and gives any maximum of the density on a bond between two like atoms of a non-metal or metalloid to those atoms.", "Electrons between the atoms, as in an electride, count as an atom's unless the density has a maximum there.", "The values leave out spin–orbit coupling."], "structure": {"cell": {"a": 8.036, "b": 4.443, "c": 11.225}, "sites": [["Ba", "4c", 0.1353, 0.25, 0.1288], ["Pt", "4c", 0.1654, 0.25, 0.8098], ["Pt", "4c", 0.194, 0.25, 0.4234], ["Sn", "4c", 0.4874, 0.25, 0.8871]], "relaxed_in": "r²SCAN", "starting_structure": "a calculated one from the Alexandria database"}, "values": {"mean_charges_e": {"Ba": 1.34, "Pt": -1.04, "Sn": 0.73}, "mean_basin_volumes_Å3": {"Ba": 25.9, "Pt": 27.2, "Sn": 19.9}}, "ground_state": {"method": "r²SCAN", "program": "our DFT code", "energy_above_hull_meV_per_atom": 26, "magnetic_order": "none"}, "run_times": {"this_property": ["Our DFT code, r²SCAN single point with Bader charges (16 atoms, 240 k-points): 27 s on 16 vCPUs (Intel Xeon)."]}}